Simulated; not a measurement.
{"formula": "Sr4Ir3C5", "space_group": "C2/m", "property": "relaxed structure and formation energy", "method": {"name": "r²SCAN", "program": "dft", "known_error": "On alloys and other crystals with few anions or none in our tests, it missed measured formation enthalpies by 0.05 eV per atom and volumes by 1.5% on average. Its competing phases and elements may have used any of our builds. Put on one zero, their energies agreed within 0.13 meV per atom in nine of ten, but about one magnetic run in fifty ended in another state."}, "notes": ["A learned potential took the relaxation's first steps, and DFT finished it. No distortion of lower symmetry was looked for, except any that an order of spins or orbitals brings, so the crystal may be unstable against one.", "The values with spin–orbit coupling rest on a further run, with no atom moved. All the others leave it out.", "The hull is built from a list of measured and predicted phases of these elements, in the same method. Most of those were relaxed by a learned potential and then loosely by DFT, which in a few left the potential's cell as it was.", "In our tests the cohesive energies of 22 transition metals missed by 0.4 eV per atom on average, and a compound carries its elements' errors in proportion.", "The states at the Fermi level are averaged over about 0.1 eV.", "A label such as Sr1 counts that element's sites, in the structure's order.", "Our list of phases has no other structure of this formula, so none was compared."], "structure": {"cell": {"a": 11.727, "b": 4.011, "c": 10.488, "beta": 111.53}, "sites": [["Sr", "4i", 0.0997, 0, 0.3991], ["Sr", "4i", 0.2537, 0, 0.8377], ["Ir", "2a", 0, 0, 0], ["Ir", "4i", 0.4573, 0, 0.1659], ["C", "2b", 0, 0.5, 0], ["C", "4i", 0.3303, 0, 0.3919], ["C", "4i", 0.3937, 0, 0.314]], "relaxed_in": "r²SCAN", "before_relaxation": {"source": "a calculated one from the Alexandria database", "space_group": "C2/m", "cell": {"a": 11.822, "b": 4.029, "c": 10.557, "beta": 111.57}, "sites": [["Sr", "4i", 0.101, 0, 0.3992], ["Sr", "4i", 0.2541, 0, 0.8382], ["Ir", "2a", 0, 0, 0], ["Ir", "4i", 0.4572, 0, 0.1663], ["C", "2b", 0, 0.5, 0], ["C", "4i", 0.3302, 0, 0.3927], ["C", "4i", 0.3933, 0, 0.3147]]}}, "values": {"formation_energy_eV_per_atom": -0.232, "energy_above_hull_meV_per_atom": 23, "cohesive_energy_eV_per_atom": 5.78, "band_gap_eV": 0.0, "states_at_fermi_level_per_eV_per_atom": 0.38, "unenhanced_sommerfeld_coefficient_mJ_per_K2_per_mol_of_atoms": 0.89, "density_g_per_cm3": 7.15, "volume_Å3_per_atom": 19.12, "magnetic_order": "none", "formation_energy_with_spin_orbit_eV_per_atom": -0.224, "band_gap_with_spin_orbit_eV": 0.0, "states_at_fermi_level_with_spin_orbit_per_eV_per_atom": 0.42, "dimensions_of_bonding": 3, "is_polar": false, "nearest_neighbours_Å": {"C–C": 1.29, "Ir–C": 1.95, "Sr–C": 2.73}, "neighbours": {"Sr1": "5 C (1 at 2.73, 2 at 2.86 and 2 at 3.01 Å) [2 more C at 3.59 Å]", "Sr2": "5 C (2 at 2.74, 1 at 2.76 and 2 at 3.01 Å)", "Ir1": "2 C at 2.01 Å (180° apart) and 4 Ir at 2.82 Å", "Ir2": "2 C at 1.95 and 1.98 Å (173° apart) and 2 Ir at 2.82 Å", "C1": "4 Ir (2 at 1.98 and 2 at 2.01 Å) and 2 Sr at 2.76 Å", "C2": "1 C at 1.29 Å and 5 Sr (1 at 2.73, 2 at 2.86 and 2 at 3.01 Å)", "C3": "1 C at 1.29 Å, 1 Ir at 1.95 Å (C–C–Ir 168°) and 4 Sr (2 at 2.74 and 2 at 3.01 Å)"}, "shortest_distances_of_other_pairs_Å": {"Sr–Ir": 3.13, "Sr–Sr": 3.68}, "lowest_mixture_of_other_formulas": [{"formula": "Sr3IrC4", "space_group": "C2/m", "share_of_atoms": 0.606, "formation_energy_eV_per_atom": -0.24, "structure_is_from": "Alexandria"}, {"formula": "SrIr2", "space_group": "P4_132", "share_of_atoms": 0.261, "formation_energy_eV_per_atom": -0.379, "structure_is_from": "our own calculations"}, {"formula": "SrC6", "space_group": "P6_3/mmc", "share_of_atoms": 0.133, "formation_energy_eV_per_atom": -0.081, "structure_is_from": "the Materials Project"}], "energy_above_that_mixture_meV_per_atom": 23}, "notes_on_the_results": {"notes": ["Through its 5 C, Sr1 shares edges with 6 Sr, and corners with 6 Sr (Sr–C–Sr 89 to 177°). Through its 5 C, Sr2 shares edges with 4 Sr, and corners with 7 Sr (Sr–C–Sr 89 to 180°). That count leaves out Ir.", "The formation energy is relative to fcc Sr (ferromagnetic in r²SCAN, unlike the real metal; the moments lower that metal by about 8 meV per Sr atom), fcc Ir and graphite.", "No lower state came from starting with parallel or opposed spins. The first, coarse run had moments, which died in the relaxation."]}, "run_times": {"relaxation_and_ground_state": ["The learned potential PET-MAD, first guess at the structure, which DFT may not use (12 atoms): 11 s on 4 vCPUs (AMD EPYC).", "r²SCAN single point, 4 runs (12 atoms): from 16 s (162 k-points, light settings) to 18 s (48 k-points, spin-polarised) on 4 vCPUs (AMD EPYC), summing to 67 s.", "r²SCAN single point, 6 runs: from 9 s (12 atoms, 162 k-points, spin-polarised, light settings) to 28 s (24 atoms, 90 k-points, spin-polarised, light settings) on 16 vCPUs (AMD EPYC), summing to 86 s.", "r²SCAN relaxation, 3 runs (12 atoms): from 21 s (384 k-points, 4 steps) to 29 s (180 k-points, spin-polarised, 6 steps) on 16 vCPUs (AMD EPYC), summing to 73 s.", "r²SCAN single point with band energies (12 atoms, 200 k-points, bands at 282 k-points): 14 s on 16 vCPUs (AMD EPYC).", "r²SCAN single point with density of states (12 atoms, 108 k-points, 864-point k-mesh for the density of states): 12 s on 16 vCPUs (AMD EPYC).", "r²SCAN+SOC single point with density of states (12 atoms, 108 k-points, 864-point k-mesh for the density of states): 43 s on 16 vCPUs (AMD EPYC).", "Together these used 66 vCPU-minutes."]}}